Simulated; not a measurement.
{"formula": "La3AgMn4O12", "space_group": "P2", "property": "electric field gradients and quadrupole couplings", "method": {"name": "r²SCAN+U (U = 1.7 eV on Mn)", "program": "dft", "known_error": "In our tests on 74 crystals, none a known magnet or with a U, 83 quadrupole couplings lay typically 10% from the measured ones, but small ones can be far off, and in four salts with nearly degenerate d orbitals Fe's Mössbauer splittings were mostly 1.6 to 3 times too large."}, "notes": ["The gradients are those of the magnetic state, whose order, uneven filling of the orbitals or slight distortion can give a site a gradient or an asymmetry that the structure's symmetry forbids.", "The remaining notes are on the crystal's structure and ground state.", "r²SCAN+U can choose the wrong magnetic order, or give one to a crystal that really has none."], "caution": "Some of these results are doubtful; see the notes after them.", "values": {"sites": null}, "structure": {"cell": {"a": 5.432, "b": 5.468, "c": 7.716, "beta": 90.37}, "sites": [["Ag", "1a", 0, -0.0029, 0], ["La", "1b", 0, 0.0034, 0.5], ["La", "1c", 0.5, 0.504, 0], ["La", "1d", 0.5, 0.5066, 0.5], ["Mn", "2e", 0.001, 0.5009, 0.2455], ["Mn", "2e", 0.4994, 0.0033, 0.7545], ["O", "1a", 0, 0.4478, 0], ["O", "1b", 0, 0.5503, 0.5], ["O", "1c", 0.5, 0.0542, 0], ["O", "1d", 0.5, 0.9592, 0.5], ["O", "2e", 0.2358, 0.7641, 0.7667], ["O", "2e", 0.2397, 0.2411, 0.2862], ["O", "2e", 0.2699, 0.2734, 0.7197], ["O", "2e", 0.279, 0.7231, 0.2352]], "relaxed_in": "r²SCAN+U (U = 1.7 eV on Mn)", "starting_structure": "a calculated one from the Alexandria database"}, "ground_state": {"method": "r²SCAN+U", "program": "dft", "energy_above_hull_meV_per_atom": 33, "magnetic_order": "ferromagnetic"}, "notes_on_the_results": {"notes": ["The gradients are for atoms at rest. Vzz is the tensor's principal value of largest size, in 10²¹ V/m², and η its asymmetry. C_Q is the size of eQVzz/h, for ⁵⁵Mn, which has spin 5/2 and Q = +330 mb (Stone, IAEA, INDC(NDS)-0833, 2021). A site's number counts its element's sites in the structure's order. None is given as a value, since a gradient at Mn didn't settle.", "The gradient at Mn1 didn't settle, since its Vzz of about −0.33 changes by 0.25 on a coarser mesh of k-points.", "The gradient at Mn2 didn't settle, since its Vzz of about +0.51 changes by 0.30 on a coarser mesh of k-points.", "Vzz at other sites: Ag +3.46, La1 +4.29, La2 +4.99, La3 +4.16, O1 +9.13, O2 +8.54, O3 +9.43, O4 +8.60, O5 +9.13, O6 +8.83, O7 +8.79, O8 +9.02.", "At another element's site that isn't called unsure, a coarser mesh of k-points may change the gradient by up to a quarter, or by 0.04 × 10²¹ V/m² where it is small.", "The remaining notes are on the crystal's structure and ground state.", "The electrons with a U may settle in several states, and this is the lowest that a search found in this cell.", "The crystal comes out as a metal with its U, which suits insulators: a U favours moments, and an order of charges or orbitals that would open a gap can be missed."]}, "run_times": {"this_property": ["r²SCAN+U single point with electric field gradients, 2 runs (20 atoms, spin-polarised): 1.8 min (392 k-points) and 3.2 min (810 k-points) on 16 vCPUs (AMD EPYC)."]}}